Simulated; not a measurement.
{"formula": "La3YAl8", "space_group": "P3m1", "property": "Bader charges", "method": {"name": "r²SCAN, with Bader's analysis of the density", "program": "our DFT code", "known_error": "In our tests on over 100 crystals, our DFT code's and VASP's mean charges of an element differed by 0.01 e in the median, and by about 0.3 e at most, in perchlorates, where our DFT code's match a calculation with all the electrons."}, "notes": ["Sites are numbered by element in the order of the structure's list, and are given only where an element's atoms differ by 0.05 e or more.", "A Bader charge is not an oxidation state: in a salt it's usually smaller, and in an alloy it also counts how the atoms share the space.", "Our own script averages the atoms' charges, and gives any maximum of the density on a bond between two like atoms of a non-metal or metalloid to those atoms.", "Electrons between the atoms, as in an electride, count as an atom's unless the density has a maximum there."], "structure": {"cell": {"a": 5.692, "c": 9.388}, "sites": [["La", "1a", 0, 0, 0], ["La", "1a", 0, 0, 0.3583], ["La", "1b", "1/3", "2/3", 0.4937], ["Y", "1b", "1/3", "2/3", 0.8612], ["Al", "1c", "2/3", "1/3", 0.4328], ["Al", "1c", "2/3", "1/3", 0.9282], ["Al", "3d", 0.4962, 0.5038, 0.1748], ["Al", "3d", 0.8368, 0.1632, 0.6844]], "relaxed_in": "r²SCAN", "starting_structure": "a calculated one from the Alexandria database"}, "values": {"mean_charges_e": {"La": 1.07, "Y": 1.43, "Al": -0.58}, "charges_of_unlike_sites_e": {"Al1": -0.51, "Al2": -0.51, "Al3": -0.59, "Al4": -0.62}, "mean_basin_volumes_Å3": {"La": 23.5, "Y": 17.6, "Al": 21.9}}, "ground_state": {"method": "r²SCAN", "program": "our DFT code", "energy_above_hull_meV_per_atom": 31, "magnetic_order": "none"}, "run_times": {"this_property": ["Our DFT code, r²SCAN single point with Bader charges (12 atoms, 450 k-points): 40 s on 4 vCPUs (AMD EPYC)."]}}